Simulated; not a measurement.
{"formula": "RhPd3Si4", "space_group": "Pm", "property": "electric field gradients and quadrupole couplings", "method": {"name": "r²SCAN", "program": "our DFT code", "known_error": "In our tests on 74 crystals, 83 quadrupole couplings of various elements lay typically 10% from the measured ones, and within 25% four times in five, though small ones can be far off."}, "notes": ["The gradients are for atoms at rest. Vzz is the tensor's principal value of largest size. A coupling is the size of eQVzz/h, for the isotope's tabulated quadrupole moment Q (Stone, IAEA, INDC(NDS)-0833, 2021). A site's number counts its element's sites in the structure's order."], "caution": "Some of these results are doubtful; see the notes after them.", "structure": {"cell": {"a": 5.562, "b": 3.389, "c": 6.148, "beta": 90.25}, "sites": [["Rh", "1a", 0, 0, 0], ["Pd", "1a", 0.4989, 0, 0.118], ["Pd", "1b", 0.0052, 0.5, 0.6127], ["Pd", "1b", 0.5032, 0.5, 0.5033], ["Si", "1a", 0.321, 0, 0.7419], ["Si", "1a", 0.8298, 0, 0.3725], ["Si", "1b", 0.1731, 0.5, 0.2311], ["Si", "1b", 0.6922, 0.5, 0.8845]], "relaxed_in": "r²SCAN", "starting_structure": "a guess, made by putting other elements into another crystal's structure, and relaxing or resizing it with learned potentials"}, "values": {"sites": {"Rh": {"Vzz_1e21_V_per_m2": -2.8, "asymmetry": 0.03}, "Pd1": {"Vzz_1e21_V_per_m2": 4.1, "asymmetry": 0.42, "Vzz_axis": "along b", "isotope": "105Pd", "quadrupole_coupling_size_MHz": 65.4, "highest_NQR_line_MHz": 19.0}, "Pd2": {"Vzz_1e21_V_per_m2": 4.15, "asymmetry": 0.56, "Vzz_axis": "along b", "isotope": "105Pd", "quadrupole_coupling_size_MHz": 66.2, "highest_NQR_line_MHz": 18.9}, "Pd3": {"Vzz_1e21_V_per_m2": 4.5, "asymmetry": 0.22, "Vzz_axis": "along b", "isotope": "105Pd", "quadrupole_coupling_size_MHz": 71.8, "highest_NQR_line_MHz": 21.3}, "Si1": {"Vzz_1e21_V_per_m2": -3.5, "asymmetry": 0.03}, "Si2": {"Vzz_1e21_V_per_m2": -2.57, "asymmetry": 0.44}, "Si3": {"Vzz_1e21_V_per_m2": -2.75, "asymmetry": 0.73}, "Si4": {"Vzz_1e21_V_per_m2": -1.91, "asymmetry": 0.16}}}, "ground_state": {"method": "r²SCAN", "program": "our DFT code", "energy_above_hull_meV_per_atom": 0, "magnetic_order": "none"}, "notes_on_the_results": {"notes": ["By Löwdin's projections, Pd1's d orbitals hold 9.20 electrons, and dxy + dx²−y² − (dxz + dyz)/2 − dz² is −0.06, with z along the axis of Vzz; Pd2's d orbitals hold 9.20 electrons, and dxy + dx²−y² − (dxz + dyz)/2 − dz² is −0.04, with z along the axis of Vzz; Pd3's d orbitals hold 9.22 electrons, and dxy + dx²−y² − (dxz + dyz)/2 − dz² is −0.03, with z along the axis of Vzz. These counts move charge from anions to cations, so they compare only between sites with like neighbours, and to about 0.03 electron. A positive imbalance makes Vzz more positive, but uneven p orbitals, which aren't counted, often outweigh it.", "The gradient at Pd1, Pd2 and Pd3 is what is left of large parts that cancel. In our repeats of gradients over 0.3 × 10²¹ V/m² that passed our other checks, our DFT code's and VASP's sizes differed by over a quarter at 3 of 36 sites of Pd and 12 of 55 of Pt.", "At Rh, Si1, Si2, Si3 and Si4, a coarser mesh of k-points may change the gradient by up to a quarter, or by 0.04 × 10²¹ V/m² where it is small."]}, "run_times": {"this_property": ["Our DFT code, r²SCAN single point with electric field gradients, 2 runs (8 atoms): 25 s (1,620 k-points) and 47 s (3,400 k-points) on 16 vCPUs (AMD EPYC).", "Our DFT code, r²SCAN single point (8 atoms, 720 k-points): 17 s on 16 vCPUs (AMD EPYC).", "Together these used 24 vCPU-minutes."]}}